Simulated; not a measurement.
{"formula": "Ba3GeN", "space_group": "C2/m", "property": "relaxed structure and formation energy", "method": {"name": "r²SCAN+rVV10", "program": "dft"}, "notes": ["The hull is built from a list of measured and predicted phases of these elements, in the same method. Most of those were relaxed by a learned potential and then loosely by DFT, which in a few left the potential's cell as it was.", "A label such as Ba1 counts that element's sites, in the structure's order.", "The formation energy is relative to bcc Ba, diamond Ge and N₂ molecules."], "caution": "Some of these results are doubtful; see the notes after them.", "structure": {"cell": {"a": 7.248, "b": 12.422, "c": 7.729, "beta": 108.89}, "sites": [["Ba", "4i", 0.0616, 0, 0.7952], ["Ba", "8j", 0.1486, 0.2943, 0.7689], ["Ge", "4i", 0.3669, 0, 0.5761], ["N", "4g", 0, 0.1686, 0]], "relaxed_in": "r²SCAN+rVV10", "before_relaxation": {"source": "a calculated one from the Alexandria database", "space_group": "C2/m", "cell": {"a": 7.48, "b": 12.656, "c": 7.767, "beta": 106.58}, "sites": [["Ba", "4i", 0.0527, 0, 0.7851], ["Ba", "8j", 0.1446, 0.3023, 0.7771], ["Ge", "4i", 0.3639, 0, 0.5727], ["N", "4g", 0, 0.1678, 0]]}}, "values": {"formation_energy_eV_per_atom": -0.627, "energy_above_hull_meV_per_atom": 72, "cohesive_energy_eV_per_atom": 3.73, "band_gap_eV": 0.29, "gap_is_direct": false, "least_direct_gap_eV": 0.46, "density_g_per_cm3": 5.03, "volume_Å3_per_atom": 32.92, "magnetic_order": "none", "dimensions_of_bonding": 3, "is_polar": false, "nearest_neighbours_Å": {"Ge–Ge": 2.56, "Ba–N": 2.64}, "neighbours": {"Ba1": "2 N at 2.75 Å (99° apart) and 2 Ge at 3.19 and 3.48 Å", "Ba2": "2 N at 2.64 and 2.83 Å (99° apart), 2 Ge at 3.31 and 3.67 Å and 1 Ba at 3.57 Å", "Ge": "1 Ge at 2.56 Å and 6 Ba at 3.19 to 3.67 Å", "N": "6 Ba (2 at 2.64, 2 at 2.75 and 2 at 2.83 Å)"}, "shortest_distances_of_other_pairs_Å": {"Ba–Ba": 3.56}, "lowest_mixture_of_other_formulas": [{"formula": "Ba2Ge", "space_group": "Pnma", "share_of_atoms": 0.406, "formation_energy_eV_per_atom": -0.662, "structure_is_from": "the Materials Project"}, {"formula": "Ba12N7", "space_group": "P2/m", "share_of_atoms": 0.368, "formation_energy_eV_per_atom": -0.672, "structure_is_from": "our own calculations"}, {"formula": "Ba3Ge2N2", "space_group": "P2_1/m", "share_of_atoms": 0.226, "formation_energy_eV_per_atom": -0.808, "structure_is_from": "the Materials Project"}], "energy_above_that_mixture_meV_per_atom": 72}, "notes_on_the_results": {"notes": ["DFT reaches this structure both by itself and after a learned potential has taken the relaxation's first steps. No distortion of lower symmetry was looked for, except any that an order of spins or orbitals brings, so the crystal may be unstable against one.", "With a gap as narrow as this crystal's, r²SCAN+rVV10 can put the wrong valley lowest, as it does in Ge.", "Another structure of this formula, one built by analogy with a form of Ca₃GeN, in space group Pm-3m, lies 43 meV per atom above the crystal.", "No moments survive from a start with parallel spins.", "The band gap is indirect, from a point near k = (0.59, 0.01, −0.6) to Γ. The least direct gap lies at a point near k = (0.4, 0.95, −0.37). Here k is in the reciprocal axes of the conventional cell.", "In r²SCAN+rVV10, a gap as narrow as this crystal's is often half the real one, or less."], "on_the_method": {"known_error": "On compounds with a large volume per atom in our tests, it missed measured formation enthalpies by 0.06 eV per atom and volumes by 1.7% on average. Its competing phases and elements may have used any of our builds. Put on one zero, their energies agreed within 0.13 meV per atom in nine of ten, but about one magnetic run in fifty ended in another state."}}, "run_times": {"relaxation_and_ground_state": ["The learned potential PET-MAD, first guess at the structure, which DFT may not use (10 atoms): 9 s on 4 vCPUs (AMD EPYC).", "r²SCAN+rVV10 single point, 2 runs (10 atoms, spin-polarised): 18 s (30 k-points) and 19 s (3×3×3 k-mesh) on 4 vCPUs (AMD EPYC).", "r²SCAN+rVV10 single point (10 atoms, 135 k-points): 10 s on 16 vCPUs (AMD EPYC).", "r²SCAN+rVV10 relaxation, 2 runs (10 atoms): 9 s (3×3×3 k-mesh, 6 steps) and 24 s (63 k-points, 7 steps) on 16 vCPUs.", "r²SCAN+rVV10 single point with band energies, 3 runs (10 atoms, 84 k-points): from 7 s (bands at 30 k-points) to 20 s (bands at 136 k-points) on 16 vCPUs (AMD EPYC), summing to 35 s.", "Together these used 24 vCPU-minutes."]}}